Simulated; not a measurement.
{"formula": "Sc2MgCo5B2", "space_group": "P4/mbm", "property": "a calculation that gave no result", "of": {"calculation": "magnetocrystalline anisotropy", "settings": {"functional": "r2SCAN", "self-consistent": false}}, "method": {"name": "magnetocrystalline anisotropy, for the crystal as relaxed in r²SCAN", "program": "dft"}, "notes": ["The remaining notes are on the crystal's structure and ground state.", "r²SCAN puts the magnetic metals Cr, Fe and Co too low in energy beside many of their compounds, so one that has been made can seem unstable, most of all where that element is among its competing phases.", "r²SCAN can give a metal moments that are too large, or that the real one lacks, and can choose the wrong order."], "structure": {"cell": {"a": 8.867, "c": 2.939}, "sites": [["Sc", "4g", 0.1765, 0.6765, 0], ["Mg", "2a", 0, 0, 0], ["Co", "2c", 0, 0.5, 0.5], ["Co", "8j", 0.0698, 0.2296, 0.5], ["B", "4g", 0.3799, 0.8799, 0]], "relaxed_in": "r²SCAN", "starting_structure": "a calculated one from the Alexandria database"}, "ground_state": {"method": "r²SCAN", "program": "dft", "energy_above_hull_meV_per_atom": 56, "magnetic_order": "ferrimagnetic", "kind_of_order_is_decided_in_this_method": false}, "notes_on_the_results": {"notes": ["The anisotropy is not settled, since the spins' response to spin–orbit coupling comes out unstable. An unstable response may be the method's fault, or the calculated collinear order may be no minimum."]}, "run_times": {"this_calculation": ["r²SCAN single point with force-theorem magnetic anisotropy, stopped by an error, 3 runs (20 atoms, 162 k-points, spin-polarised): 2.0 to 2.9 min each on 16 vCPUs (Intel Xeon), summing to 7.1 min."]}}